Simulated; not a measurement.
{"formula": "Rb2NpBr4F2", "space_group": "C2/m", "property": "magnetic ground state among collinear orders", "method": {"name": "r²SCAN+U (U = 1 eV on Np)", "program": "dft", "known_error": "Our tests don't give its error for the magnetic order of a compound of Np or Pu, and it can choose the wrong order, or give one to a crystal that really has none."}, "notes": ["The moments are spins alone, and a site's is that within a sphere whose radius is about 0.4 of its atom's shortest bond.", "The values with spin–orbit coupling rest on a further run, with no atom moved and the spins started along c. All the others leave it out. A small change in an actinide's spin doesn't show that the coupling matters little.", "The moments on neptunium are the spins alone, without the orbital moment, which opposes the spin and is usually as large or larger. The real moments on neptunium, and their order, may be quite different, or they may vanish."], "caution": "Some of these results are doubtful; see the notes after them.", "values": {"magnetic_order": "ferromagnetic", "kind_of_order_is_decided_in_this_method": false, "net_moment_μB_per_formula_unit": 3.0, "magnetisation_T": 0.13, "site_moments_μB": {"Np": 2.53}, "with_spin_orbit": {"sizes_of_spin_moments_μB": {"Np": 2.4}, "net_spin_moment_μB_per_formula_unit": 2.87}, "without_it_on_the_same_k_points": {"sizes_of_spin_moments_μB": {"Np": 2.53}, "net_spin_moment_μB_per_formula_unit": 3.0}, "list_of_orders": [{"order": "spins opposed in all of the Np–Np pairs at 5.93 Å and half at 7.23 Å", "energy_meV_per_magnetic_atom": -0.1}, {"order": "spins opposed in all of the Np–Np pairs at 5.93 Å and all at 7.23 Å", "energy_meV_per_magnetic_atom": -0.1}, {"order": "spins opposed in none of the Np–Np pairs at 5.93 Å and half at 7.23 Å", "energy_meV_per_magnetic_atom": -0.1}, {"order": "spins opposed in all of the Np–Np pairs at 5.93 Å and none at 7.23 Å", "energy_meV_per_magnetic_atom": 0.0}, {"order": "parallel spins", "energy_meV_per_magnetic_atom": 0}]}, "structure": {"cell": {"a": 12.059, "b": 7.988, "c": 5.932, "beta": 101.83}, "sites": [["Rb", "4i", 0.3294, 0, 0.6722], ["Np", "2a", 0, 0, 0], ["Br", "8j", 0.1044, 0.2565, 0.7934], ["F", "4i", 0.1388, 0, 0.2771]], "relaxed_in": "r²SCAN+U (U = 1 eV on Np)", "starting_structure": "a calculated one from the Alexandria database"}, "ground_state": {"method": "r²SCAN+U", "program": "dft", "energy_above_hull_meV_per_atom": 33}, "notes_on_the_results": {"notes": ["By their coarse meshes of k-points, the list's energies can be several meV off.", "The lowest orders that were compared lie within 1 meV per magnetic atom of each other, so in this method the crystal would order only below about 10 K, if at all, unless other pairs of spins couple more strongly.", "The magnetic order is undecided, since the lowest states are too close to rank with confidence. One of them has opposed spins and no net moment, and the values are for another.", "No state is clearly lower than this one, of those found from seven collinear starts. The list's distances and energies, per Np, are from rougher runs with fewer k-points, on the structure relaxed from parallel spins. With the full k-points, and relaxed only where that promised a gain, the best other state lies 0.1 meV per Np lower. That is so slight that parallel spins are shown by convention. The gap depends on the order: in r²SCAN+U and on the same k-points, another state, with opposed spins and no net moment, has a gap that is 0.19 eV wider. The list leaves out further states, from 0.0 up.", "The electrons with a U may settle in several states, and this is the lowest that a search found in this cell. A run that starts from free atoms' orbitals, with high parallel spins, ends instead in another insulating state. That lies 21 meV per atom above the lowest state that a search of the orbitals finds, with both on a starting guess that a learned potential had relaxed and DFT hadn't."]}}